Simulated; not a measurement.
{"formula": "SrAg2BiF8", "space_group": "P-1", "property": "electronic permittivity and Born charges", "method": {"name": "HSE06 perturbation theory, with the ions held, on the structure from r²SCAN, in its magnetic order", "program": "dft", "known_error": "In our tests of HSE06 on 15 magnetic insulators, beside four in which it gave no value or didn't finish, the electronic permittivity was typically 6% from the measured one, and no crystal's mean error was much over 10%, except in two compounds of Eu, whose values were 20 and 51% too high, but no tested crystal had a moment on a 4d or 5d metal."}, "notes": ["HSE06, or a U, can also open a gap in a crystal that is really a metal, and an insulator's response then doesn't apply to it.", "The structure's stability wasn't tested in HSE06.", "The remaining notes are on the crystal's structure and ground state.", "Without a U, r²SCAN can turn an insulating oxide or halide with moments into a metal.", "r²SCAN can give a metal moments that are too large, or that the real one lacks, and can choose the wrong order."], "caution": "Some of these results are doubtful; see the notes after them.", "values": {"electronic_permittivity": null, "refractive_index": null, "principal_refractive_indices": null, "birefringence": null, "reflectance_below_the_gap": null, "electronic_polarisability_Å3_per_formula_unit": null, "electronic_permittivity_tensor": null, "born_charges_e": null}, "structure": {"cell": {"a": 4.069, "b": 5.599, "c": 7.982, "alpha": 85.32, "beta": 90.01, "gamma": 87}, "sites": [["Ag", "2i", 0.4927, 0.4965, 0.2446], ["Sr", "1a", 0, 0, 0], ["Bi", "1b", 0, 0, 0.5], ["F", "2i", 0.0287, 0.7571, 0.7518], ["F", "2i", 0.0318, 0.7519, 0.2809], ["F", "2i", 0.4773, 0.2362, 0.4773], ["F", "2i", 0.4791, 0.2548, 0.98]], "relaxed_in": "r²SCAN", "starting_structure": "a calculated one from the Alexandria database"}, "ground_state": {"method": "r²SCAN", "program": "dft", "energy_above_hull_meV_per_atom": 37, "magnetic_order": "ferromagnetic", "kind_of_order_is_decided_in_this_method": false}, "notes_on_the_results": {"notes": ["The field's first k-mesh was too coarse, so HSE06's response is from a finer one.", "The numbers that follow are only as calculated, and are too unsure to count as results. The response to a field didn't converge with the k-points of our usual mesh, nor with those of a finer one. In HSE06 the least direct gap is under our limit of 0.3 eV, below which the response to a field may not be converged.", "Electronic permittivity ε∞, with the ions held: principal values of 3.35, 4.24 and 14.78, with a mean of 7.46. Well below the gap and above the vibrations, the mean gives a refractive index of 2.731, and the birefringence is 2.015.", "Born charges in e, as means over directions, with their range over an element's sites: Ag +1.75, Sr +1.71, Bi +6.49, F −2.46 to +0.08.", "The crystal has no gap in r²SCAN, and a separate run found one of 0.19 eV in HSE06. Spin–orbit coupling, which is left out, may narrow or close this gap. In our tests on 266 insulators with bismuth, it took 0.45 eV off the gap in the median, and up to 1.7.", "Where the gap without exact exchange is narrow or closed, as it is here, HSE06's electronic permittivity can be far off.", "The remaining notes are on the crystal's structure and ground state.", "The magnetic order is undecided, since the lowest states are too close to rank with confidence.", "The ground state's Fermi level lies about 0.2 eV above a gap of about 0.4 eV, with 1 electron between them for every 12 atoms, and about 0.2 eV below a gap of about 3.6 eV, with 1 hole between them for every 12 atoms."]}, "run_times": {"this_property": ["HSE06 single point (12 atoms, 48 k-points, spin-polarised): 22 s on 16 vCPUs (AMD EPYC).", "HSE06 DFPT permittivity and Born charges with their ground state, 2 runs (12 atoms, spin-polarised): 63 min (48 k-points) and 93 min (180 k-points) on 32 vCPUs (Intel Xeon).", "PBEsol+U single point, 4 runs (12 atoms, spin-polarised): from 8 s (32 k-points, light settings) to 17 s (48 k-points) on 4 vCPUs (Intel Xeon), summing to 46 s.", "PBEsol+U single point (12 atoms, 480 k-points, spin-polarised): 24 s on 16 vCPUs (Intel Xeon).", "PBEsol+U search for the lowest filling of the orbitals, 2 runs (12 atoms, 18 k-points, spin-polarised, light settings): 8 to 45 s each on 4 vCPUs (Intel Xeon).", "PBEsol+U single point with band energies, 3 runs (12 atoms, 480 k-points, spin-polarised): from 13 s (bands at 16 k-points) to 27 s (bands at 580 k-points) on 16 vCPUs, summing to 63 s.", "Together these used 84 vCPU-hours."]}}